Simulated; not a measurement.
{"what": "Modifying a surface, as before an etch: added F, on bare Mo(100)", "coverage": "2 F atoms in the cell, which is 2.5 per nm², or 1/4 for each (1×1) cell of the unreconstructed face", "series": "The coverage changes, through 1, 2, 4, 6, 8, 12, 16 and 24 in the cell.", "method": "Plane-wave PAW DFT in our DFT code, with a smooth cutoff centred on 570 eV, a shifted 4×4 mesh, a dipole correction, and Gaussian smearing of 0.2 eV, extrapolated to zero. Slabs and gases were relaxed in r²SCAN+rVV10. RPBE and rev-vdW-DF2 are single points on the r²SCAN+rVV10 structures and lattice, and of those only rev-vdW-DF2 has dispersion. The cell keeps the untreated lattice, so a modified layer can be strained. Energies have no zero-point, thermal or spin–orbit terms, and none is a barrier. Each slab's energy had a search for lower electronic states, spin-polarised ones included. Each gas is the lowest of a few shapes, in each functional's own lowest spin, which needn't be the measured ground state.", "starting_surface": "Mo₅₆, over 79.1 Å². The slab was cut from the bulk crystal, with 7 atomic layers. The lowest 2 are held at the bulk's places. It lacks any reconstruction that needs a larger cell or another number of atoms, which the real clean face can have.", "search": "Basin hopping with short anneals, on the learned potentials PET-MAD-XS and PET-MAD-S (1.6), which have no spin, tried 5,244 structures, with the added atoms on the surface, in its bonds and beneath it. The lowest structures at a lower coverage (repeated at other sites) and with other added elements were also tried here, first on a learned potential. The structure shown was missed by this coverage's own search, and made from the lowest with another element in the added one's place. The surface's own atoms could move, but none was added or lost. A structure didn't count if a molecule had come off, if two like added atoms had bonded, if one lay among the held atoms, or if it stood over 6 Å above the starting top. DFT calculated 9 of them and relaxed 9, with PET-MAD-S choosing the optimiser's steps. 3 others went uncalculated, for want of time. The lowest in this cell needn't be the real surface's form, nor one that it can reach.", "known_errors": "This kind's check against measurements passed for structures, and missed for energies and levels. In r²SCAN+rVV10, 25 bond lengths of adatoms on metals, Si and Ge were off by a mean 1.3% (0.03 Å), and the commonest site was right in all 30 layers, though for I on Ni(100) the lowest structure was a rebuilt one, and not the measured overlayer. It overbound H, O, Cl and I on metals by a mean 12% of the bond to the free atom (0.41 eV in 14 cases, against a mark of 8%), and by 28% in the four with a halogen. On those 14, rev-vdW-DF2 erred by 12% and RPBE by 5%. They take the lowest calculated coverage, which can be below the measured one. In r²SCAN+rVV10, eight changes of a work function, ionisation energy or electron affinity were off by a mean 38% (0.51 eV, against a mark of 25%), and 11 of 12 measured signs were right. The largest error was 87% (2.6 eV), for O on diamond, where the search found a rebuilt layer that the real surface needn't have. Against nine measured enthalpies of reactions among main-group gases, the bare electronic energies were off by a mean 2% (0.16 eV) in r²SCAN+rVV10, 8% in RPBE, 5% in rev-vdW-DF2 and 2% in HSE06. Against four of tungsten's fluorides, which also lack spin–orbit coupling, r²SCAN+rVV10 overbound by a mean 7% (0.9 eV). Removal energies haven't been checked against measurements, and aren't etch rates. They can jump by several eV between coverages, with how well the hole heals. Of about 1,600 whose remaining atoms another calculation also reached, a fifth were over 10% lower with the rest in its lowest known form. RPBE's removal energies can be far below the others'. In one test each on Si, TiN and HfO₂, relaxing the slabs in RPBE at its own volume raised them by 1, 5 and 19% (up to 0.65 eV), which closed under a fifth of that difference. A second search, twice as hard and from another seed, ended over 0.05 eV a cell above or below the first in 3 of 78 plain overlayers, and in 33 of 76 rebuilt layers. Those 33 differed by a median 3% of the mean reaction energy (0.04 eV), and four by over 10%. On the same structures and one k-point, VASP differed from our DFT code by a mean 0.7% in both 173 reaction energies (0.01 eV) and 100 removal energies (0.03 eV). ", "doubts": ["Some of these results are doubtful; see the notes after them."], "lowest_structure_in_r²SCAN+rVV10": "The added atoms lie on the surface, and break none of its back bonds. These changes count from a shifted, turned or mirrored copy of the starting surface, which is nearer to this structure.", "reaction_energies_eV (negative is downhill)": [{"reaction": "1/2 F₂(g) → F(surface)", "mean_from_the_starting_surface": {"r²SCAN+rVV10": -4.63, "RPBE": -4.09, "rev-vdW-DF2": -4.35}, "methods_on_its_sign": "they agree", "mean_from_1_to_2_in_the_cell": {"r²SCAN+rVV10": -4.64, "RPBE": -4.11, "rev-vdW-DF2": -4.36}}, {"reaction": "F(g) → F(surface)", "mean_from_the_starting_surface": {"r²SCAN+rVV10": -5.49, "RPBE": -5.07, "rev-vdW-DF2": -5.52}, "methods_on_its_sign": "they agree"}, {"reaction": "HF(g) → F(surface) + 1/2 H₂(g)", "mean_from_the_starting_surface": {"r²SCAN+rVV10": -1.81, "RPBE": -1.39, "rev-vdW-DF2": -1.64}, "methods_on_its_sign": "they agree"}], "taking_off_an_atom": {"about": "The energy to take one atom of the surface into the gas, alone or with ligands from within 5 Å. PET-MAD-S ranked up to 12 unlike atoms that have enough within that reach, mostly with only their own and the nearest others, and DFT relaxed what the easiest of those left behind. That had no further search, so each value is an upper bound on its reaction's energy in this cell. A lone atom was taken from a modified site. Bonds and moves are net changes, since a like atom can drop into the hole. Only these products were tried.", "from_this_surface": [{"leaves_as": "Mo(g)", "its_unpaired_electrons_in_r²SCAN+rVV10": 6, "energy_eV": {"r²SCAN+rVV10": 6.4, "RPBE": 5.81, "rev-vdW-DF2": 7.07}, "methods_on_the_sign": "they agree", "bonds_cut": {"Mo–Mo": 6, "Mo–F": 1}, "atoms_tried": 1, "largest_move_of_the_rest_Å": 1.49, "doubts": ["Some of these results are doubtful; see the notes after them."], "notes_on_the_results": {"doubts": ["It's magnetic in r²SCAN+rVV10 (11.5 μB over all atoms) but hardly or not at all in RPBE, so that may be r²SCAN's known excess of magnetism."]}}], "from_the_starting_surface": [{"leaves_as": "Mo(g)", "its_unpaired_electrons_in_r²SCAN+rVV10": 6, "energy_eV": {"r²SCAN+rVV10": 6.42, "RPBE": 5.95, "rev-vdW-DF2": 7.12}, "methods_on_the_sign": "they agree", "bonds_cut": {"Mo–Mo": 6}, "atoms_tried": 3, "largest_move_of_the_rest_Å": 0.22, "doubts": ["Some of these results are doubtful; see the notes after them."], "notes_on_the_results": {"doubts": ["It's magnetic in r²SCAN+rVV10 (11.4 μB over all atoms) but hardly or not at all in RPBE, so that may be r²SCAN's known excess of magnetism."]}}]}, "the_modified_layer": {"about": "All in r²SCAN+rVV10, as means over each group. For the surface's own atoms, two numbers are the values before and after the modification. Bonds are judged by distance. A back bond joins two of the starting surface's atoms, other than H and terminal groups, and counts as broken once it's 25% longer or another atom has gone into it. ICOHP (more negative for a stronger covalent bond, and not a bond energy) and the bond order ICOBI come from our DFT code's own, still provisional projection, and compare only between bonds of the same elements. Bader's charges are left out where their basins are in doubt. Löwdin's depend on the projection, and show only trends.", "added_atoms": [{"atoms": "2 F, bonded to 2 Mo", "height_over_those_Å": 1.68, "Bader_charge_e": -0.73, "Löwdin_charge_e": -0.53, "F–Mo": {"length_Å": 2.129, "ICOHP_eV": -2.56, "ICOBI": 0.29}}], "lowest_and_highest_added_atom_over_the_starting_top_Å": [1.74, 1.74], "mean_distance_to_the_nearest_like_added_atom_Å": {"F": 4.44}, "the_surface's_atoms": [{"atoms": "4 Mo, bonded to 1 F of the added atoms", "rise_Å": 0.07, "Bader_charge_e": [-0.1, 0.28], "change_of_Löwdin_charge_e": 0.28, "back_bonds_an_atom": {"before": 6.0, "kept": 6.0}, "kept_back_bonds": {"to": "Mo", "length_Å": [2.713, 2.727], "ICOHP_eV": [-2.18, -2.07], "ICOBI": [0.605, 0.591]}}], "broken_back_bonds_in_the_cell": 0, "the_cell's_net_and_summed_absolute_moments_μB": {"before": [6.67, 10.8], "after": [6.78, 10.9], "note": "9.1 of that last sum lies on the held atoms at the slab's back, and not in the modified layer."}}, "levels_eV": {"work_function_before_and_after": {"r²SCAN+rVV10": [4.15, 4.57], "RPBE": [3.91, 4.34], "rev-vdW-DF2": [4.36, 4.78]}, "its_change": {"r²SCAN+rVV10": 0.42, "RPBE": 0.43, "rev-vdW-DF2": 0.42}}, "other_structures": {"others_that_r²SCAN+rVV10_relaxed_to_within_0.01_to_0.2_eV_a_cell": 2, "some_with_other_sites_or_bonds (which needn't be the next lowest)": [{"r²SCAN+rVV10_energy_above_this_one_eV_a_cell": 0.25, "added_atoms": "1 F bonded to 1 Mo; 1 F bonded to 2 Mo. Broken bonds of the surface's own: 0."}]}, "structure": {"about": "Relaxed in r²SCAN+rVV10, in Cartesian Å, and without its 32 deepest atoms.", "cell": [[8.893, 0.0, 0.0], [0.0, 8.893, 0.0], [0.0, 0.0, 29.0]], "added": ["F 1.11 5.56 13.05", "F 5.56 5.56 13.05"], "others": ["Mo 2.12 4.72 11.37", "Mo 4.55 6.40 11.37", "Mo 0.10 6.40 11.37", "Mo 6.57 4.72 11.37", "Mo 2.20 0.25 11.29", "Mo 0.02 1.97 11.29", "Mo 6.65 0.25 11.29", "Mo 4.47 1.97 11.29", "Mo 8.89 8.86 9.87", "Mo 2.22 2.26 9.87", "Mo 6.67 2.26 9.87", "Mo 4.45 8.86 9.87", "Mo 8.89 4.44 9.84", "Mo 2.23 6.67 9.84", "Mo 6.68 6.67 9.84", "Mo 4.44 4.44 9.84", "Mo 2.22 0.00 8.27", "Mo 8.89 2.22 8.27", "Mo 6.67 0.00 8.27", "Mo 4.45 2.22 8.27", "Mo 2.22 4.45 8.26", "Mo 4.45 6.67 8.26", "Mo 0.00 6.67 8.26", "Mo 6.67 4.45 8.26"]}, "notes_on_the_results": {"doubts": ["It's magnetic in r²SCAN+rVV10 (10.9 μB over all atoms) but hardly or not at all in RPBE, so that may be r²SCAN's known excess of magnetism.", "Of the starting surface: It's magnetic in r²SCAN+rVV10 (10.8 μB over all atoms) but hardly or not at all in RPBE, so that may be r²SCAN's known excess of magnetism."]}, "run_times": ["r²SCAN+rVV10 relaxation of the starting surface in our DFT code, with other functionals' single points (56 atoms): 2,791 s on 32 vCPUs (AMD EPYC).", "r²SCAN+rVV10 relaxations of a gas in our DFT code, with other functionals' single points, 5 runs (1 to 2 atoms): 29 to 1,851 s each on 8 vCPUs (AMD EPYC).", "r²SCAN+rVV10 relaxations with the treatment undone, in our DFT code (56 atoms): 1,152 s on 32 vCPUs (AMD EPYC 9755).", "r²SCAN+rVV10 relaxations of the surfaces that products leave behind, in our DFT code, with other functionals' single points, 2 runs (55 to 57 atoms): 1,841 to 2,273 s each on 32 vCPUs (AMD EPYC).", "basin hopping on the learned potentials PET-MAD-XS and PET-MAD-S (1.6), 2 runs (58 atoms): 531 to 563 s each on 16 vCPUs (AMD EPYC).", "r²SCAN+rVV10 relaxations of a coverage's candidates in our DFT code, with other functionals' single points, 3 runs (58 atoms): 2,732 to 19,218 s each on 32 vCPUs (AMD EPYC 9755, Intel Xeon, Intel Xeon 6975P-C).", "relaxations with a learned potential, and not DFT (58 atoms): 2 s on one shared H100."]}